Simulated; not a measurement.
{"formula": "ZnAs2", "space_group": "P2_1/c", "property": "dielectric response", "method": {"name": "r²SCAN perturbation theory, at 0 K", "program": "dft", "known_error": "In our tests against measurements, in r²SCAN, electronic permittivities of main-group and closed-shell compounds were typically 4% too high (65 crystals), and static ones under 20 were 4% off (85, mostly measured at room temperature)."}, "notes": ["In our tests on crystals that have gaps under 1.5 eV and no Pb or Bi, the electronic permittivity was up to 40% off.", "The indices and the reflectance, at normal incidence, hold well below the gap and above the vibrations, and the polarisability is by Clausius and Mossotti's relation. A single permittivity is a mean over directions, and the single index and the reflectance follow from the mean electronic permittivity. The principal indices are listed lowest first, and the birefringence is their spread.", "Tensors have x along a and y in the plane of a and b, and a Born tensor is that of the atom at its site's listed position, with a row for each direction of the field. An element's sites are numbered in the structure's order.", "The listed frequencies are harmonic, at Γ and transverse, with each degenerate set given once. Stability away from Γ wasn't calculated."], "caution": "Some of these results are doubtful; see the notes after them.", "values": {"static_permittivity": 12.8, "electronic_permittivity": 11.5, "ionic_permittivity": 1.37, "refractive_index": 3.38, "principal_refractive_indices": [3.22, 3.302, 3.618], "birefringence": 0.398, "reflectance_below_the_gap": 0.296, "electronic_polarisability_Å3_per_formula_unit": 12.9, "static_permittivity_tensor": [[12.4, 0, -0.4], [0, 11.8, 0], [-0.4, 0, 14.3]], "electronic_permittivity_tensor": [[11.0, 0, -0.4], [0, 10.4, 0], [-0.4, 0, 13.0]], "born_charges_e": [{"site": "Zn1", "mean": 1.7, "tensor": [[1.6, 0, 0], [-0.06, 1.97, 0.03], [0.01, 0.03, 1.53]]}, {"site": "Zn2", "mean": 1.56, "tensor": [[1.76, -0.64, 0.05], [-0.64, 1.36, -0.17], [0, -0.12, 1.57]]}, {"site": "As1", "mean": -0.85, "tensor": [[-1.28, -0.12, -0.12], [-0.11, -0.42, -0.05], [-0.06, -0.27, -0.86]]}, {"site": "As2", "mean": -0.84, "tensor": [[-0.75, 0, 0.4], [-0.05, -0.83, -0.07], [0.44, -0.02, -0.94]]}, {"site": "As3", "mean": -0.84, "tensor": [[-0.49, 0.11, -0.21], [-0.01, -0.93, 0.04], [-0.27, 0.06, -1.1]]}, {"site": "As4", "mean": -0.73, "tensor": [[-0.84, -0.12, -0.13], [0.07, -1.15, 0.02], [-0.13, -0.05, -0.2]]}], "infrared_active_frequencies_cm-1": [64, 72, 75, 78, 81, 87, 97, 99, 100, 141, 160, 165, 167, 173, 176, 192, 198, 207, 214, 220, 222, 230, 241, 243, 246, 249, 253, 256, 260, 265, 267, 268, 271], "permittivity_that_each_adds": [0.05, 0.06, 0.0, 0.03, 0.01, 0.03, 0.0, 0.03, 0.0, 0.01, 0.02, 0.0, 0.18, 0.31, 0.16, 0.1, 0.0, 0.04, 0.03, 0.0, 0.04, 0.08, 0.01, 0.0, 0.01, 0.05, 0.02, 0.02, 0.01, 0.02, 0.01, 0.02, 0.0], "other_optical_frequencies_cm-1": [54, 58, 64, 67, 71, 74, 75, 79, 87, 92, 95, 96, 107, 133, 147, 155, 177, 184, 196, 197, 213, 217, 217, 220, 224, 242, 244, 250, 252, 254, 256, 257, 264, 265, 267, 270], "highest_polar_longitudinal_frequency_cm-1": 271}, "measured": ["Measured: static permittivity 15."], "structure": {"cell": {"a": 9.274, "b": 7.69, "c": 8.015, "beta": 102.48}, "sites": [["Zn", "4e", 0.0817, 0.2493, 0.3946], ["Zn", "4e", 0.3888, 0.6002, 0.2232], ["As", "4e", 0.067, 0.7442, 0.8924], ["As", "4e", 0.2377, 0.5127, 0.4329], ["As", "4e", 0.2434, 0.5082, 0.9364], ["As", "4e", 0.3852, 0.5759, 0.7194]], "relaxed_in": "r²SCAN", "starting_structure": "a measured one from the Crystallography Open Database"}, "ground_state": {"method": "r²SCAN", "program": "dft", "energy_above_hull_meV_per_atom": 0, "magnetic_order": "none"}, "notes_on_the_results": {"notes": ["The k-mesh may be coarse for the vibrations. It wasn't refined further, since a small error in their forces would change the static permittivity by under 4%.", "The least direct gap is only 0.52 eV in r²SCAN, whose gaps are usually too narrow, so the electronic permittivity and the figures that grow with it may be too large. In our tests r²SCAN's ε∞ was 7% above measurement in GaAs, but 29% in Cu₂O, whose band edge has d states.", "Of the 1.37 that the ions add to the mean permittivity, 0.31 comes from the vibration at 173 cm⁻¹ (kinetic energy 74% Zn and 26% As), 0.18 from that at 167 cm⁻¹ (74% As and 26% Zn) and 0.16 from that at 176 cm⁻¹ (73% Zn and 27% As). The polar vibrations' mean frequency, weighted by what each adds and taken over inverse squares, is 150 cm⁻¹. That leaves out those under 72 cm⁻¹, which together add only 0.05.", "The lowest optical vibration's kinetic energy is 72% As and 28% Zn, and the highest one's 87% As and 13% Zn.", "The structure's symmetry forbids piezoelectricity.", "The remaining notes are on the crystal's structure and ground state.", "At its size, the gap in r²SCAN is typically 20 to 40% too narrow, by our tests, and can be under half the real one."]}, "run_times": {"this_property": ["r²SCAN DFPT Γ-point phonons, permittivity and Born charges with their ground state (24 atoms, 72 k-points, further k-points of its own for the field's response): 14 min on 16 vCPUs (AMD EPYC)."]}}